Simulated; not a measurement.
{"formula": "Sr2OIBr", "space_group": "C2/m", "property": "effective masses", "method": {"name": "r²SCAN+rVV10 without spin–orbit coupling or phonons, as the bare bands' conductivity masses, averaged over each edge's carriers at 300 K", "program": "The DFT code and BoltzTraP2 26.3.1", "known_error": "We have no test on bands as narrow as its holes', whose masses depend strongly on the functional, and whose real carriers often hop as small polarons, while in our tests the electrons' masses of 12 semiconductors were 8% off HSE06's."}, "notes": ["A carrier's mass is the harmonic mean over directions.", "The distance to the next band is the least at one k-point, among the states within 0.1 eV of the edge.", "Spin–orbit coupling on its heavy atoms can change the masses markedly.", "Values are capped at 50 mₑ. A heavier mass is only rough, and the interpolation's noise can make it far too light.", "Coordinates of k are in the reciprocal axes of the conventional cell.", "The remaining notes are on the crystal's structure and ground state.", "The gap in r²SCAN+rVV10 is typically 20 to 30% too narrow, by our tests."], "values": {"electron_mass_mₑ": 0.38, "electron_masses_by_direction_mₑ": {"at 18° from the normal to the bc plane": 0.34, "along b": 0.4, "at 18° from c": 0.41}, "electron_density_of_states_mass_mₑ": 0.38, "effective_density_of_conduction_states_at_300_K_per_cm3": 5.8e+18, "conduction_bottom_at": "Γ", "distance_to_the_next_conduction_band_eV": 0.23, "hole_mass_mₑ": 5.2, "hole_masses_by_direction_mₑ": {"along b": 2.2, "along c": 9.2, "normal to the bc plane": "over 50"}, "hole_density_of_states_mass_mₑ": 12, "effective_density_of_valence_states_at_300_K_per_cm3": 9.9e+20, "valence_top_at": "near k = (0.69, 0.32, −0.42)", "distance_to_the_next_valence_band_eV": 0.0}, "structure": {"cell": {"a": 15.632, "b": 4.377, "c": 9.55, "beta": 98.28}, "sites": [["Sr", "4i", 0.1586, 0, 0.4557], ["Sr", "4i", 0.3379, 0, 0.2078], ["O", "4i", 0.3092, 0, 0.4325], ["I", "4i", 0.3265, 0, 0.8494], ["Br", "4i", 0.0318, 0, 0.7162]], "relaxed_in": "r²SCAN+rVV10", "starting_structure": "a calculated one from the Alexandria database"}, "ground_state": {"method": "r²SCAN+rVV10", "program": "dft", "energy_above_hull_meV_per_atom": 45, "magnetic_order": "none"}, "notes_on_the_results": {"notes": ["Holes, whose edge lies at a point near k = (0.69, 0.32, −0.42): 2.19 mₑ along b, 9.19 along c and 130 normal to the bc plane, with a harmonic mean of 5.23. Their density-of-states mass, with all bands and valleys, is 11.6 mₑ. At the edge's own wavevector, the next band lies 0.18 eV lower. Among the states within 0.1 eV of the edge, that vertical distance falls to zero."]}, "run_times": {"this_property": ["r²SCAN+rVV10 single point with band energies, 5 runs (10 atoms, 36 k-points): from 8 s (bands at 260 k-points) to 15 s (bands at 320 k-points) on 16 vCPUs, summing to 62 s.", "r²SCAN+rVV10 single point with band energies (10 atoms, 36 k-points, bands at 1 k-point): 8 s on 4 vCPUs (Intel Xeon).", "BoltzTraP2, band interpolation and Boltzmann transport (10 atoms, 7 bands, 582 irreducible k-points): 7 s on 4 vCPUs (AMD EPYC).", "Together these used 18 vCPU-minutes."]}}